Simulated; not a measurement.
{"formula": "Mg2SbN3", "space_group": "Cmc2_1", "property": "band gap under pressure", "method": {"name": "r²SCAN, from cells of slightly less and more volume with the shape and atoms relaxed, at 0 K", "program": "dft", "known_error": "In our tests of r²SCAN on nine mostly stiff crystals without moments, the gap's dE/d ln V was on average 1.0 eV from the measured one and its dE/dP 7 meV per GPa, though a soft crystal's error per GPa can be many times that."}, "notes": ["The slopes leave out spin–orbit coupling, which can change them.", "The remaining notes are on the crystal's structure and ground state.", "The gap in r²SCAN is typically 20 to 30% too narrow, by our tests."], "structure": {"cell": {"a": 10.256, "b": 5.897, "c": 5.357}, "sites": [["Mg", "8b", 0.1703, 0.1622, 0], ["Sb", "4a", 0, 0.3245, 0.4942], ["N", "4a", 0, 0.347, 0.8752], ["N", "8b", 0.1605, 0.1745, 0.3894]], "relaxed_in": "r²SCAN", "starting_structure": "a calculated one from the Materials Project"}, "values": {"gap_slope_with_pressure_meV_per_GPa": 30.8, "gap_slope_with_log_volume_eV": -3.84, "least_direct_gap_slope_with_log_volume_eV": -3.84, "hydrostatic_bulk_modulus_GPa": 125}, "ground_state": {"method": "r²SCAN", "program": "dft", "energy_above_hull_meV_per_atom": 0, "band_gap_eV": 1.98, "band_gap_with_spin_orbit_eV": 1.98, "magnetic_order": "none"}, "notes_on_the_results": {"notes": ["With 2% less and more volume (steps of 0.02 in ln V), and the shape and atoms relaxed, the pressure changes by +2.60 and −2.39 GPa, which is a bulk modulus of 125 GPa. Each 1% of volume changes a by 0.29%, b by 0.33% and c by 0.38%.", "The r²SCAN gap changes by +77 meV when squeezed and by −77 meV when stretched, so dE/d ln V is −3.84 eV and dE/dP is 30.8 meV per GPa.", "The gap stays direct, so the least direct gap has nearly the same slope."]}, "run_times": {"this_property": ["r²SCAN relaxation in a fixed cell, 8 runs (12 atoms, 240 k-points): from 12 s (2 steps) to 32 s (5 steps) on 16 vCPUs, summing to 2.5 min.", "r²SCAN single point with band energies, 3 runs (12 atoms, 72 k-points, bands at 50 k-points): 9 to 10 s each on 4 vCPUs (AMD EPYC), summing to 28 s.", "Together these used 42 vCPU-minutes."]}}